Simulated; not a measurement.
{"formula": "Li2Ta4O11", "space_group": "R-3c", "property": "infrared spectrum", "method": {"name": "r²SCAN, from the harmonic vibrations at Γ and the Born charges", "program": "dft", "known_error": "In our tests of r²SCAN on 200 measured infrared and Raman lines of 41 crystals, half of the frequencies were within 1.6% and nine in ten within 7%, soft ones worst, but no intensity was compared with a measurement."}, "notes": ["By symmetry, the optical modes are 7A1g + 16Eg, seen in Raman spectra alone; 9A2u + 17Eu, seen in infrared spectra alone; and 8A1u + 9A2g, seen in neither.", "Only a few kinds of bond are examined in naming a mode's motion, so it may also stretch others.", "The lines are at their harmonic, transverse frequencies. Stability away from Γ wasn't calculated. Intensities are areas, averaged over directions and for a mole of the formula as it's written. A relative one has the largest as 100, and is null where symmetry forbids the line. Brackets give the direction of the field that is absorbed. Only the main shares of the kinetic energy are given.", "The values leave out spin–orbit coupling.", "The remaining notes are on the crystal's structure and ground state.", "In a wide-gap oxide of Ti, V, Nb, Ta, Mo or W, the gap in r²SCAN is typically 0 to 15% below the measured edge of absorption, by our tests.", "With spin–orbit coupling a gap in r²SCAN is usually too narrow, so it needn't be nearer the real one than the gap without."], "structure": {"cell": {"a": 6.219, "c": 36.579}, "sites": [["Li", "12c", 0, 0, 0.1476], ["Ta", "6b", 0, 0, 0], ["Ta", "18e", 0.3586, 0, 0.25], ["O", "12c", 0, 0, 0.0933], ["O", "18e", 0.756, 0, 0.25], ["O", "36f", 0.0575, 0.2872, 0.531]], "relaxed_in": "r²SCAN", "starting_structure": "a calculated one from the Materials Project"}, "values": {"infrared_active_lines": 26, "strongest_line_cm-1": 512, "its_intensity_km_per_mol": 3064, "total_intensity_km_per_mol": 27262, "highest_polar_longitudinal_frequency_cm-1": 917, "lines": [{"frequency_cm-1": 61, "symmetry": "Eg", "relative_intensity": null, "raman_active": true, "kinetic_energy": "Ta 85%"}, {"frequency_cm-1": 66, "symmetry": "Eu (⊥ c)", "relative_intensity": 12, "raman_active": false, "kinetic_energy": "Ta 94%"}, {"frequency_cm-1": 117, "symmetry": "Eu (⊥ c)", "relative_intensity": 2, "raman_active": false, "kinetic_energy": "Ta 78%"}, {"frequency_cm-1": 118, "symmetry": "Eg", "relative_intensity": null, "raman_active": true, "kinetic_energy": "Ta 70%, O 17%"}, {"frequency_cm-1": 122, "symmetry": "A2g", "relative_intensity": null, "raman_active": false, "kinetic_energy": "Ta 73%, O 24%"}, {"frequency_cm-1": 124, "symmetry": "A2u (∥ c)", "relative_intensity": 74, "raman_active": false, "kinetic_energy": "Ta 68%, O 29%"}, {"frequency_cm-1": 126, "symmetry": "Eu (⊥ c)", "relative_intensity": 25, "raman_active": false, "kinetic_energy": "Ta 68%, O 23%"}, {"frequency_cm-1": 166, "symmetry": "A1u", "relative_intensity": null, "raman_active": false, "kinetic_energy": "Ta 92%"}, {"frequency_cm-1": 172, "symmetry": "Eg", "relative_intensity": null, "raman_active": true, "kinetic_energy": "Ta 66%, O 31%"}, {"frequency_cm-1": 175, "symmetry": "A1g", "relative_intensity": null, "raman_active": true, "kinetic_energy": "Ta 93%"}, {"frequency_cm-1": 175, "symmetry": "Eu (⊥ c)", "relative_intensity": 18, "raman_active": false, "kinetic_energy": "Ta 57%, O 24%, Li 19%"}, {"frequency_cm-1": 184, "symmetry": "Eu (⊥ c)", "relative_intensity": 60, "raman_active": false, "kinetic_energy": "Li 49%, O 47%", "motion": "stretches Li–O"}, {"frequency_cm-1": 186, "symmetry": "A2g", "relative_intensity": null, "raman_active": false, "kinetic_energy": "O 79%, Ta 15%"}, {"frequency_cm-1": 192, "symmetry": "Eu (⊥ c)", "relative_intensity": 48, "raman_active": false, "kinetic_energy": "O 52%, Li 45%", "motion": "stretches Li–O"}, {"frequency_cm-1": 198, "symmetry": "A1u", "relative_intensity": null, "raman_active": false, "kinetic_energy": "Ta 87%"}, {"frequency_cm-1": 202, "symmetry": "Eu (⊥ c)", "relative_intensity": 7, "raman_active": false, "kinetic_energy": "Li 42%, O 39%, Ta 18%", "motion": "stretches Li–O"}, {"frequency_cm-1": 203, "symmetry": "Eg", "relative_intensity": null, "raman_active": true, "kinetic_energy": "Li 53%, O 43%", "motion": "stretches Li–O"}, {"frequency_cm-1": 207, "symmetry": "A1g", "relative_intensity": null, "raman_active": true, "kinetic_energy": "O 93%"}, {"frequency_cm-1": 220, "symmetry": "Eg", "relative_intensity": null, "raman_active": true, "kinetic_energy": "Li 70%, O 20%", "motion": "stretches Li–O"}, {"frequency_cm-1": 223, "symmetry": "A2u (∥ c)", "relative_intensity": 6, "raman_active": false, "kinetic_energy": "O 66%, Ta 30%"}, {"frequency_cm-1": 228, "symmetry": "Eg", "relative_intensity": null, "raman_active": true, "kinetic_energy": "O 66%, Li 32%", "motion": "stretches Li–O"}, {"frequency_cm-1": 236, "symmetry": "A2g", "relative_intensity": null, "raman_active": false, "kinetic_energy": "Ta 76%, O 22%"}, {"frequency_cm-1": 246, "symmetry": "Eu (⊥ c)", "relative_intensity": 63, "raman_active": false, "kinetic_energy": "O 77%, Ta 17%"}, {"frequency_cm-1": 252, "symmetry": "A2u (∥ c)", "relative_intensity": 11, "raman_active": false, "kinetic_energy": "Ta 55%, O 44%"}, {"frequency_cm-1": 256, "symmetry": "A1u", "relative_intensity": null, "raman_active": false, "kinetic_energy": "O 88%"}, {"frequency_cm-1": 274, "symmetry": "Eg", "relative_intensity": null, "raman_active": true, "kinetic_energy": "O 66%, Ta 25%"}, {"frequency_cm-1": 294, "symmetry": "A1u", "relative_intensity": null, "raman_active": false, "kinetic_energy": "O 83%"}, {"frequency_cm-1": 322, "symmetry": "Eg", "relative_intensity": null, "raman_active": true, "kinetic_energy": "O 96%"}, {"frequency_cm-1": 323, "symmetry": "A2u (∥ c)", "relative_intensity": 42, "raman_active": false, "kinetic_energy": "O 57%, Ta 26%, Li 16%"}, {"frequency_cm-1": 325, "symmetry": "Eu (⊥ c)", "relative_intensity": 35, "raman_active": false, "kinetic_energy": "O 78%, Ta 20%"}, {"frequency_cm-1": 332, "symmetry": "A2u (∥ c)", "relative_intensity": 64, "raman_active": false, "kinetic_energy": "O 59%, Ta 23%, Li 18%"}, {"frequency_cm-1": 332, "symmetry": "A2g", "relative_intensity": null, "raman_active": false, "kinetic_energy": "O 93%"}, {"frequency_cm-1": 337, "symmetry": "Eu (⊥ c)", "relative_intensity": 2, "raman_active": false, "kinetic_energy": "O 86%"}, {"frequency_cm-1": 337, "symmetry": "Eg", "relative_intensity": null, "raman_active": true, "kinetic_energy": "O 79%, Ta 20%"}, {"frequency_cm-1": 348, "symmetry": "A1g", "relative_intensity": null, "raman_active": true, "kinetic_energy": "O 95%"}, {"frequency_cm-1": 365, "symmetry": "A1g", "relative_intensity": null, "raman_active": true, "kinetic_energy": "Li 85%", "motion": "stretches Li–O"}, {"frequency_cm-1": 375, "symmetry": "A2g", "relative_intensity": null, "raman_active": false, "kinetic_energy": "Li 82%", "motion": "stretches Li–O"}, {"frequency_cm-1": 377, "symmetry": "A2u (∥ c)", "relative_intensity": 76, "raman_active": false, "kinetic_energy": "O 73%, Li 22%"}, {"frequency_cm-1": 379, "symmetry": "A1u", "relative_intensity": null, "raman_active": false, "kinetic_energy": "Li 73%, O 23%", "motion": "stretches Li–O"}, {"frequency_cm-1": 381, "symmetry": "Eu (⊥ c)", "relative_intensity": 23, "raman_active": false, "kinetic_energy": "O 78%, Ta 17%"}, {"frequency_cm-1": 391, "symmetry": "Eu (⊥ c)", "relative_intensity": 33, "raman_active": false, "kinetic_energy": "O 71%, Ta 23%"}, {"frequency_cm-1": 417, "symmetry": "A2u (∥ c)", "relative_intensity": 0, "raman_active": false, "kinetic_energy": "O 58%, Li 33%", "motion": "stretches Li–O"}, {"frequency_cm-1": 421, "symmetry": "Eg", "relative_intensity": null, "raman_active": true, "kinetic_energy": "O 84%"}, {"frequency_cm-1": 431, "symmetry": "A2g", "relative_intensity": null, "raman_active": false, "kinetic_energy": "O 96%"}, {"frequency_cm-1": 432, "symmetry": "Eg", "relative_intensity": null, "raman_active": true, "kinetic_energy": "O 92%"}, {"frequency_cm-1": 484, "symmetry": "A1u", "relative_intensity": null, "raman_active": false, "kinetic_energy": "O 96%"}, {"frequency_cm-1": 485, "symmetry": "A1g", "relative_intensity": null, "raman_active": true, "kinetic_energy": "O 96%"}, {"frequency_cm-1": 494, "symmetry": "A1u", "relative_intensity": null, "raman_active": false, "kinetic_energy": "O 98%"}, {"frequency_cm-1": 507, "symmetry": "Eg", "relative_intensity": null, "raman_active": true, "kinetic_energy": "O 97%", "motion": "stretches Ta–O"}, {"frequency_cm-1": 512, "symmetry": "Eu (⊥ c)", "relative_intensity": 100, "raman_active": false, "kinetic_energy": "O 98%", "motion": "stretches Ta–O"}, {"frequency_cm-1": 518, "symmetry": "A2g", "relative_intensity": null, "raman_active": false, "kinetic_energy": "O 85%"}, {"frequency_cm-1": 530, "symmetry": "A1g", "relative_intensity": null, "raman_active": true, "kinetic_energy": "O 96%"}, {"frequency_cm-1": 532, "symmetry": "A2u (∥ c)", "relative_intensity": 70, "raman_active": false, "kinetic_energy": "O 93%", "motion": "stretches Ta–O"}, {"frequency_cm-1": 534, "symmetry": "Eu (⊥ c)", "relative_intensity": 59, "raman_active": false, "kinetic_energy": "O 95%", "motion": "stretches Ta–O"}, {"frequency_cm-1": 560, "symmetry": "Eg", "relative_intensity": null, "raman_active": true, "kinetic_energy": "O 99%", "motion": "stretches Ta–O"}, {"frequency_cm-1": 629, "symmetry": "Eu (⊥ c)", "relative_intensity": 43, "raman_active": false, "kinetic_energy": "O 99%", "motion": "stretches Ta–O"}, {"frequency_cm-1": 643, "symmetry": "A2u (∥ c)", "relative_intensity": 0, "raman_active": false, "kinetic_energy": "O 100%", "motion": "stretches Ta–O"}, {"frequency_cm-1": 643, "symmetry": "A2g", "relative_intensity": null, "raman_active": false, "kinetic_energy": "O 100%", "motion": "stretches Ta–O"}, {"frequency_cm-1": 645, "symmetry": "Eg", "relative_intensity": null, "raman_active": true, "kinetic_energy": "O 99%", "motion": "stretches Ta–O"}, {"frequency_cm-1": 686, "symmetry": "Eu (⊥ c)", "relative_intensity": 1, "raman_active": false, "kinetic_energy": "O 99%", "motion": "stretches Ta–O"}, {"frequency_cm-1": 693, "symmetry": "Eg", "relative_intensity": null, "raman_active": true, "kinetic_energy": "O 99%", "motion": "stretches Ta–O"}, {"frequency_cm-1": 834, "symmetry": "A1u", "relative_intensity": null, "raman_active": false, "kinetic_energy": "O 93%", "motion": "stretches Ta–O"}, {"frequency_cm-1": 878, "symmetry": "A2g", "relative_intensity": null, "raman_active": false, "kinetic_energy": "O 95%", "motion": "stretches Ta–O"}, {"frequency_cm-1": 886, "symmetry": "A1g", "relative_intensity": null, "raman_active": true, "kinetic_energy": "O 100%", "motion": "stretches Ta–O"}, {"frequency_cm-1": 896, "symmetry": "Eu (⊥ c)", "relative_intensity": 16, "raman_active": false, "kinetic_energy": "O 100%", "motion": "stretches Ta–O"}, {"frequency_cm-1": 896, "symmetry": "Eg", "relative_intensity": null, "raman_active": true, "kinetic_energy": "O 100%", "motion": "stretches Ta–O"}]}, "ground_state": {"method": "r²SCAN", "program": "dft", "energy_above_hull_meV_per_atom": 31, "magnetic_order": "none"}, "notes_on_the_results": {"notes": ["The Born charges, as means over directions and each element's atoms, are 1.16 for Li, 7.19 for Ta and −2.82 for O. A line's dipole needn't follow from the mean Born charges, since their principal values run from 5.87 to 10.11 for Ta and from −5.63 to −0.96 for O."]}, "run_times": {"this_property": ["r²SCAN DFPT Γ-point phonons, permittivity and Born charges with their ground state (34 atoms, 32 k-points, further k-points of its own for the field's response): 97 s on 16 vCPUs (AMD EPYC)."]}}